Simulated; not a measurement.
{"material": "amorphous Si₀.₉Ta₀.₁O₁.₂₅N₀.₅₃ on 4H-SiC", "family": "amorphous insulators on GaN and silicon carbide", "design": {"channel": "4H-SiC", "host": "Si", "guest": "Ta", "share": 0.1, "nitrogen": 0.3}, "what": "one periodic stack of amorphous Si₀.₉Ta₀.₁O₁.₂₅N₀.₅₃ and 4H-SiC(0001), with two interfaces", "formula": "Ta4C120H24N24O58Si156", "method": "Quenched from the melt with the learned potential PET-MAD, and partly relaxed in r²SCAN with the channel's inner planes held. The barriers use this stack's line-up, HSE06 edges for the channel, and dielectric-dependent PBE0 edges for the vibrating glass. The channel is two mirrored halves, whose backs are capped with hydrogen and face each other across a gap.", "check_against_measurements": {"summary": "Barriers for holes were compared with 18 photoemission values from three groups, mostly of simple oxides on GaN. A change of insulator within one group's values was 0.63 eV off, against 1.03 eV for predicting no change, but among the metal oxides alone it was hardly better than predicting no change. Barriers for electrons failed the same check (1.6 eV off, no better than no change), and oxynitrides, the interface's own dipole and the other properties are unchecked.", "properties": {"barrier for holes": {"bar": "missed, with an error in a change of 0.63 eV, where 0.5 was allowed and predicting no change gives 1.03", "least_change_taken_as_resolved": "0.65 eV"}}, "failed": {"barrier for electrons": "an error in a change of 1.63 eV, against a bar of 0.50 and 1.60 for predicting no change"}}, "known_limit": "Against 12 measured cases on GaN and SiC, ten of this method's conduction edges were within about 0.8 eV, as often high as low. MgO's was about 3 eV too low, and that of an oxide of Al and Ti 1.5 eV too high. So a change in the barrier for electrons between insulators was no better than predicting none.", "caveats": ["By our own rule, a cell is partly crystallised if its cations' strongest Bragg peak is over half a perfect crystal's. Glassy ones have 0.15 to 0.4 of it, and some lie between.", "The hybrid's gaps of these glasses can miss those of real films by about 2 eV either way. Silica's is 9.9 eV against a measured 8.9 (Afanas'ev and Stesmans, 2000), and MgO's barriers on GaN are 2.3 eV for holes and 0.1 for electrons, against a measured 1.2 and 2.8 (Supardan and colleagues, 2019)."], "against_photoemission": "This very pair wasn't compared. In the check's SiO₂ on 4H-SiC, the insulator's conduction edge over the channel's valence edge is 0.13 eV above one group's measured value, and the barrier for holes is 0.88 eV above one group's measured value. Nitrogen moves the valence edge, and this design may miss by another amount.", "quench_ps": 13.8, "partly_crystallised": false, "strongest_bragg_peak_of_the_cations": 0.279, "barriers_ev": {"electrons": 2.34, "holes": 1.044}, "r2scan_gap_at_one_k_point_ev": 1.431, "largest_force_left_ev_angstrom": 0.089, "structure_from_learned_potential": {"lattice_angstrom": [[9.228, 5.328, 0.0], [-9.228, 5.328, 0.0], [0.0, 0.0, 45.957]], "sites_fractional": [["Si", 0.0024, 0.5003, 0.5886], ["Si", 0.1673, 0.8276, 0.5991], ["Si", 0.0023, 0.0029, 0.5954], ["Si", 0.173, 0.3328, 0.5946], ["Si", 0.3381, 0.662, 0.596], ["Si", 0.3348, 0.1675, 0.5966], ["Si", 0.5029, 0.5058, 0.5975], ["Si", 0.6688, 0.8392, 0.5969], ["Si", 0.5172, 0.011, 0.6007], ["Si", 0.6656, 0.3341, 0.5952], ["Si", 0.8314, 0.6665, 0.5976], ["Si", 0.838, 0.1763, 0.5963], ["C", 0.1713, 0.6669, 0.5828], ["C", 0.338, 0.9987, 0.5863], ["C", 0.1691, 0.1661, 0.5811], ["C", 0.3368, 0.4996, 0.5814], ["C", 0.4999, 0.8363, 0.5841], ["C", 0.5003, 0.3356, 0.5826], ["C", 0.6703, 0.6721, 0.5827], ["C", 0.8365, 0.0063, 0.5831], ["C", 0.6709, 0.1717, 0.5819], ["C", 0.8354, 0.5021, 0.5823], ["C", 0.002, 0.8323, 0.5846], ["C", 0.0062, 0.3356, 0.5816], ["Si", 0.1683, 0.6676, 0.5409], ["Si", 0.3347, 0.9996, 0.5431], ["Si", 0.1675, 0.1667, 0.5409], ["Si", 0.3349, 0.5, 0.5411], ["Si", 0.5, 0.8344, 0.5424], ["Si", 0.4994, 0.3334, 0.5418], ["Si", 0.6672, 0.6679, 0.5419], ["Si", 0.8334, 0.0009, 0.5418], ["Si", 0.6662, 0.1665, 0.5415], ["Si", 0.8329, 0.5003, 0.5407], ["Si", 0.0002, 0.8332, 0.5423], ["Si", 0.0008, 0.333, 0.5403], ["C", 0.1667, 0.5, 0.5279], ["C", 0.3333, 0.8333, 0.5279], ["C", 0.1667, 1.0, 0.5279], ["C", 0.3333, 0.3333, 0.5279], ["C", 0.5, 0.6667, 0.5279], ["C", 0.5, 0.1667, 0.5279], ["C", 0.6667, 0.5, 0.5279], ["C", 0.8333, 0.8333, 0.5279], ["C", 0.6667, 1.0, 0.5279], ["C", 0.8333, 0.3333, 0.5279], ["C", 0.0, 0.6667, 0.5279], ["C", 0.0, 0.1667, 0.5279], ["Si", 0.1667, 0.5, 0.4867], ["Si", 0.3333, 0.8333, 0.4867], ["Si", 0.1667, 1.0, 0.4867], ["Si", 0.3333, 0.3333, 0.4867], ["Si", 0.5, 0.6667, 0.4867], ["Si", 0.5, 0.1667, 0.4867], ["Si", 0.6667, 0.5, 0.4867], ["Si", 0.8333, 0.8333, 0.4867], ["Si", 0.6667, 1.0, 0.4867], ["Si", 0.8333, 0.3333, 0.4867], ["Si", 0.0, 0.6667, 0.4867], ["Si", 0.0, 0.1667, 0.4867], ["C", 0.1667, 0.6667, 0.473], ["C", 0.3333, 0.0, 0.473], ["C", 0.1667, 0.1667, 0.473], ["C", 0.3333, 0.5, 0.473], ["C", 0.5, 0.8333, 0.473], ["C", 0.5, 0.3333, 0.473], ["C", 0.6667, 0.6667, 0.473], ["C", 0.8333, 0.0, 0.473], ["C", 0.6667, 0.1667, 0.473], ["C", 0.8333, 0.5, 0.473], ["C", 0.0, 0.8333, 0.473], ["C", 0.0, 0.3333, 0.473], ["Si", 0.1667, 0.6667, 0.4319], ["Si", 0.3333, 0.0, 0.4319], ["Si", 0.1667, 0.1667, 0.4319], ["Si", 0.3333, 0.5, 0.4319], ["Si", 0.5, 0.8333, 0.4319], ["Si", 0.5, 0.3333, 0.4319], ["Si", 0.6667, 0.6667, 0.4319], ["Si", 0.8333, 0.0, 0.4319], ["Si", 0.6667, 0.1667, 0.4319], ["Si", 0.8333, 0.5, 0.4319], ["Si", 0.0, 0.8333, 0.4319], ["Si", 0.0, 0.3333, 0.4319], ["C", 1.0, 0.5, 0.4184], ["C", 0.1667, 0.8333, 0.4184], ["C", 0.0, 0.0, 0.4184], ["C", 0.1667, 0.3333, 0.4184], ["C", 0.3333, 0.6667, 0.4184], ["C", 0.3333, 0.1667, 0.4184], ["C", 0.5, 0.5, 0.4184], ["C", 0.6667, 0.8333, 0.4184], ["C", 0.5, 1.0, 0.4184], ["C", 0.6667, 0.3333, 0.4184], ["C", 0.8333, 0.6667, 0.4184], ["C", 0.8333, 0.1667, 0.4184], ["Si", 1.0, 0.5, 0.3771], ["Si", 0.1667, 0.8333, 0.3771], ["Si", 0.0, 0.0, 0.3771], ["Si", 0.1667, 0.3333, 0.3771], ["Si", 0.3333, 0.6667, 0.3771], ["Si", 0.3333, 0.1667, 0.3771], ["Si", 0.5, 0.5, 0.3771], ["Si", 0.6667, 0.8333, 0.3771], ["Si", 0.5, 1.0, 0.3771], ["Si", 0.6667, 0.3333, 0.3771], ["Si", 0.8333, 0.6667, 0.3771], ["Si", 0.8333, 0.1667, 0.3771], ["C", 0.1667, 0.6667, 0.3634], ["C", 0.3333, 0.0, 0.3634], ["C", 0.1667, 0.1667, 0.3634], ["C", 0.3333, 0.5, 0.3634], ["C", 0.5, 0.8333, 0.3634], ["C", 0.5, 0.3333, 0.3634], ["C", 0.6667, 0.6667, 0.3634], ["C", 0.8333, 0.0, 0.3634], ["C", 0.6667, 0.1667, 0.3634], ["C", 0.8333, 0.5, 0.3634], ["C", 0.0, 0.8333, 0.3634], ["C", 0.0, 0.3333, 0.3634], ["H", 0.1667, 0.6667, 0.3401], ["H", 0.3333, 0.0, 0.3401], ["H", 0.1667, 0.1667, 0.3401], ["H", 0.3333, 0.5, 0.3401], ["H", 0.5, 0.8333, 0.3401], ["H", 0.5, 0.3333, 0.3401], ["H", 0.6667, 0.6667, 0.3401], ["H", 0.8333, 0.0, 0.3401], ["H", 0.6667, 0.1667, 0.3401], ["H", 0.8333, 0.5, 0.3401], ["H", 0.0, 0.8333, 0.3401], ["H", 0.0, 0.3333, 0.3401], ["Si", 0.0009, 0.5031, 0.001], ["Si", 0.1635, 0.8346, 0.0035], ["Si", 0.0091, 0.0115, 0.0011], ["Si", 0.1666, 0.3395, 0.0012], ["Si", 0.3278, 0.673, 1.0], ["Si", 0.3383, 0.18, 0.9991], ["Si", 0.4996, 0.5067, 0.0018], ["Si", 0.6587, 0.8368, 0.0], ["Si", 0.4997, 0.0058, 0.9996], ["Si", 0.6645, 0.344, 0.9981], ["Si", 0.8364, 0.6861, 0.9976], ["Si", 0.8365, 0.1759, 0.9994], ["C", 0.1647, 0.6687, 0.0157], ["C", 0.3337, 0.0079, 0.0126], ["C", 0.1717, 0.1762, 0.0142], ["C", 0.3328, 0.5077, 0.0134], ["C", 0.4969, 0.8383, 0.0141], ["C", 0.5017, 0.3406, 0.0148], ["C", 0.6679, 0.6749, 0.013], ["C", 0.8334, 0.0045, 0.0115], ["C", 0.6675, 0.1752, 0.0117], ["C", 0.8337, 0.5115, 0.0106], ["C", 0.9992, 0.8417, 0.015], ["C", 0.999, 0.3371, 0.0152], ["Si", 0.1666, 0.6664, 0.0558], ["Si", 0.334, 0.0021, 0.0545], ["Si", 0.168, 0.1683, 0.0551], ["Si", 0.333, 0.5014, 0.0548], ["Si", 0.4992, 0.8338, 0.055], ["Si", 0.5002, 0.334, 0.0552], ["Si", 0.6677, 0.6682, 0.0547], ["Si", 0.8333, 0.0007, 0.0543], ["Si", 0.6669, 0.1686, 0.0541], ["Si", 0.8331, 0.5025, 0.0538], ["Si", 0.9989, 0.8339, 0.0555], ["Si", 0.9997, 0.3338, 0.0554], ["C", 0.1667, 0.5, 0.0684], ["C", 0.3333, 0.8333, 0.0684], ["C", 0.1667, 1.0, 0.0684], ["C", 0.3333, 0.3333, 0.0684], ["C", 0.5, 0.6667, 0.0684], ["C", 0.5, 0.1667, 0.0684], ["C", 0.6667, 0.5, 0.0684], ["C", 0.8333, 0.8333, 0.0684], ["C", 0.6667, 1.0, 0.0684], ["C", 0.8333, 0.3333, 0.0684], ["C", 0.0, 0.6667, 0.0684], ["C", 0.0, 0.1667, 0.0684], ["Si", 0.1667, 0.5, 0.1096], ["Si", 0.3333, 0.8333, 0.1096], ["Si", 0.1667, 1.0, 0.1096], ["Si", 0.3333, 0.3333, 0.1096], ["Si", 0.5, 0.6667, 0.1096], ["Si", 0.5, 0.1667, 0.1096], ["Si", 0.6667, 0.5, 0.1096], ["Si", 0.8333, 0.8333, 0.1096], ["Si", 0.6667, 1.0, 0.1096], ["Si", 0.8333, 0.3333, 0.1096], ["Si", 0.0, 0.6667, 0.1096], ["Si", 0.0, 0.1667, 0.1096], ["C", 0.1667, 0.6667, 0.1233], ["C", 0.3333, 0.0, 0.1233], ["C", 0.1667, 0.1667, 0.1233], ["C", 0.3333, 0.5, 0.1233], ["C", 0.5, 0.8333, 0.1233], ["C", 0.5, 0.3333, 0.1233], ["C", 0.6667, 0.6667, 0.1233], ["C", 0.8333, 0.0, 0.1233], ["C", 0.6667, 0.1667, 0.1233], ["C", 0.8333, 0.5, 0.1233], ["C", 0.0, 0.8333, 0.1233], ["C", 0.0, 0.3333, 0.1233], ["Si", 0.1667, 0.6667, 0.1644], ["Si", 0.3333, 0.0, 0.1644], ["Si", 0.1667, 0.1667, 0.1644], ["Si", 0.3333, 0.5, 0.1644], ["Si", 0.5, 0.8333, 0.1644], ["Si", 0.5, 0.3333, 0.1644], ["Si", 0.6667, 0.6667, 0.1644], ["Si", 0.8333, 0.0, 0.1644], ["Si", 0.6667, 0.1667, 0.1644], ["Si", 0.8333, 0.5, 0.1644], ["Si", 0.0, 0.8333, 0.1644], ["Si", 0.0, 0.3333, 0.1644], ["C", 1.0, 0.5, 0.1779], ["C", 0.1667, 0.8333, 0.1779], ["C", 0.0, 0.0, 0.1779], ["C", 0.1667, 0.3333, 0.1779], ["C", 0.3333, 0.6667, 0.1779], ["C", 0.3333, 0.1667, 0.1779], ["C", 0.5, 0.5, 0.1779], ["C", 0.6667, 0.8333, 0.1779], ["C", 0.5, 1.0, 0.1779], ["C", 0.6667, 0.3333, 0.1779], ["C", 0.8333, 0.6667, 0.1779], ["C", 0.8333, 0.1667, 0.1779], ["Si", 1.0, 0.5, 0.2191], ["Si", 0.1667, 0.8333, 0.2191], ["Si", 0.0, 0.0, 0.2191], ["Si", 0.1667, 0.3333, 0.2191], ["Si", 0.3333, 0.6667, 0.2191], ["Si", 0.3333, 0.1667, 0.2191], ["Si", 0.5, 0.5, 0.2191], ["Si", 0.6667, 0.8333, 0.2191], ["Si", 0.5, 1.0, 0.2191], ["Si", 0.6667, 0.3333, 0.2191], ["Si", 0.8333, 0.6667, 0.2191], ["Si", 0.8333, 0.1667, 0.2191], ["C", 0.1667, 0.6667, 0.2329], ["C", 0.3333, 0.0, 0.2329], ["C", 0.1667, 0.1667, 0.2329], ["C", 0.3333, 0.5, 0.2329], ["C", 0.5, 0.8333, 0.2329], ["C", 0.5, 0.3333, 0.2329], ["C", 0.6667, 0.6667, 0.2329], ["C", 0.8333, 0.0, 0.2329], ["C", 0.6667, 0.1667, 0.2329], ["C", 0.8333, 0.5, 0.2329], ["C", 0.0, 0.8333, 0.2329], ["C", 0.0, 0.3333, 0.2329], ["H", 0.1667, 0.6667, 0.2562], ["H", 0.3333, 0.0, 0.2562], ["H", 0.1667, 0.1667, 0.2562], ["H", 0.3333, 0.5, 0.2562], ["H", 0.5, 0.8333, 0.2562], ["H", 0.5, 0.3333, 0.2562], ["H", 0.6667, 0.6667, 0.2562], ["H", 0.8333, 0.0, 0.2562], ["H", 0.6667, 0.1667, 0.2562], ["H", 0.8333, 0.5, 0.2562], ["H", 0.0, 0.8333, 0.2562], ["H", 0.0, 0.3333, 0.2562], ["N", 0.1583, 0.6228, 0.7683], ["O", 0.0715, 0.6767, 0.8155], ["Si", 0.8629, 0.6748, 0.862], ["Si", 0.5838, 0.8983, 0.6586], ["O", 0.1513, 0.3331, 0.9657], ["O", 0.9434, 0.5935, 0.6851], ["O", 0.8813, 0.1602, 0.8119], ["O", 0.0585, 0.4012, 0.8628], ["Ta", 0.5187, 0.1877, 0.7875], ["Si", 0.8342, 0.9998, 0.8826], ["O", 0.7842, 0.3016, 0.6795], ["O", 0.9004, 0.9082, 0.6993], ["O", 0.0533, 0.0411, 0.8276], ["O", 0.3291, 0.4666, 0.6795], ["O", 0.7877, 0.8915, 0.9118], ["Si", 0.4455, 0.6514, 0.845], ["N", 0.0229, 0.4967, 0.9637], ["O", 0.6667, 0.8604, 0.6312], ["Si", 0.9571, 0.0627, 0.8032], ["O", 0.8168, 0.6964, 0.8297], ["Si", 0.144, 0.6654, 0.9507], ["N", 0.2323, 0.7668, 0.8738], ["Si", 0.3143, 0.6741, 0.7891], ["O", 0.1317, 0.9299, 0.9197], ["O", 0.4605, 0.835, 0.9144], ["O", 0.8551, 0.228, 0.6305], ["Ta", 0.1434, 0.7056, 0.6729], ["O", 0.9318, 0.5692, 0.8637], ["O", 0.2634, 0.1044, 0.8643], ["O", 0.1463, 0.7776, 0.6335], ["O", 0.586, 0.3936, 0.7769], ["O", 0.8158, 0.9014, 0.7979], ["O", 0.9712, 0.4445, 0.7252], ["Si", 0.809, 0.9933, 0.7079], ["O", 0.4539, 0.9553, 0.7329], ["Ta", 0.116, 0.5978, 0.8489], ["N", 0.1758, 0.3219, 0.6322], ["Si", 0.3444, 0.4369, 0.7184], ["Si", 0.5451, 0.4695, 0.8829], ["O", 0.8108, 0.1406, 0.8852], ["Si", 0.5004, 0.3637, 0.9499], ["N", 0.5809, 0.0467, 0.6368], ["Si", 0.5549, 0.3493, 0.7065], ["N", 0.3163, 0.6955, 0.9621], ["O", 0.3078, 0.1603, 0.632], ["O", 0.3295, 0.1092, 0.7715], ["Si", 0.1601, 0.0298, 0.7638], ["N", 0.5162, 0.5115, 0.634], ["Si", 0.043, 0.2286, 0.7467], ["N", 0.4719, 0.0501, 0.8818], ["N", 0.4791, 0.1533, 0.8248], ["O", 0.6965, 0.9309, 0.7353], ["Si", 0.1196, 0.8073, 0.8953], ["O", 0.3323, 0.6277, 0.631], ["O", 0.1481, 0.1347, 0.6787], ["Si", 0.4747, 0.8391, 0.9486], ["Si", 0.423, 0.8804, 0.8819], ["Si", 0.8049, 0.2062, 0.7856], ["N", 0.6165, 0.4893, 0.6816], ["Si", 0.7421, 0.7953, 0.8252], ["O", 0.215, 0.6579, 0.7095], ["Si", 0.5224, 0.5859, 0.6803], ["O", 0.4439, 0.5331, 0.8688], ["O", 0.362, 0.214, 0.9635], ["N", 0.6685, 0.3417, 0.6326], ["O", 0.7154, 0.6038, 0.8824], ["N", 0.6253, 0.8228, 0.9616], ["Si", 0.438, 0.1534, 0.8606], ["Si", 0.0145, 0.3395, 0.951], ["Si", 0.5631, 0.9273, 0.7547], ["N", 0.712, 0.4015, 0.7271], ["O", 0.8085, 0.633, 0.6326], ["Si", 0.7159, 0.2224, 0.6479], ["O", 0.5257, 0.3307, 0.8661], ["Ta", 0.3806, 0.9831, 0.6979], ["O", 0.5022, 0.9898, 0.964], ["O", 0.777, 0.3447, 0.7889], ["N", 0.6339, 0.0833, 0.7757], ["Si", 0.1648, 0.1629, 0.6444], ["O", 0.6419, 0.355, 0.9625], ["N", 0.1667, 0.891, 0.6899], ["O", 0.02, 0.0241, 0.6307], ["O", 0.1106, 0.5099, 0.6607], ["O", 0.4926, 0.5881, 0.7174], ["N", 0.4669, 0.7798, 0.7747], ["O", 0.7214, 0.0125, 0.6807], ["O", 0.5031, 0.5016, 0.9664], ["Si", 0.0508, 0.6938, 0.7809], ["N", 0.8531, 0.751, 0.9577], ["Si", 0.0456, 0.8789, 0.9503], ["O", 0.0459, 0.0172, 0.9658], ["Si", 0.1391, 0.5383, 0.7346], ["O", 0.5031, 0.4115, 0.9167], ["N", 0.0081, 0.8398, 0.8724], ["Si", 0.8528, 0.4367, 0.7024], ["O", 0.5625, 0.7469, 0.675], ["O", 0.8647, 0.2007, 0.9639], ["N", 0.4028, 0.8645, 0.6721], ["O", 0.8869, 0.6039, 0.7682], ["O", 0.4011, 0.3217, 0.7214], ["Si", 0.078, 0.9844, 0.6981], ["Si", 0.2367, 0.4798, 0.6507], ["O", 0.9504, 0.1479, 0.7178], ["Si", 0.7457, 0.4457, 0.7638], ["N", 0.1925, 0.4019, 0.7367], ["Si", 0.9895, 0.2616, 0.8847], ["N", 0.0663, 0.1205, 0.7728], ["O", 0.1519, 0.0469, 0.7293], ["O", 0.9398, 0.2725, 0.7637], ["O", 0.0306, 0.3379, 0.9166], ["N", 0.1309, 0.8027, 0.9675], ["O", 0.5729, 0.6844, 0.8221], ["N", 0.2887, 0.6091, 0.8244], ["N", 0.02, 0.1141, 0.881], ["O", 0.4973, 0.1888, 0.6916], ["Si", 0.7508, 0.8125, 0.9422], ["O", 0.0965, 0.8616, 0.774], ["Si", 0.0925, 0.028, 0.8616], ["Si", 0.6548, 0.489, 0.6452], ["O", 0.0845, 0.6723, 0.9184], ["O", 0.7721, 0.8945, 0.8548], ["O", 0.4887, 0.8018, 0.8614]]}, "structure_after_r2scan": {"lattice_angstrom": [[9.228, 5.328, 0.0], [-9.228, 5.328, 0.0], [0.0, 0.0, 45.957]], "sites_fractional": [["Si", 0.0007, 0.4967, 0.5892], ["Si", 0.1625, 0.8209, 0.5995], ["Si", 0.9999, 0.9989, 0.5957], ["Si", 0.1715, 0.3288, 0.5951], ["Si", 0.3373, 0.6579, 0.596], ["Si", 0.3325, 0.1622, 0.5966], ["Si", 0.5003, 0.4985, 0.5969], ["Si", 0.666, 0.8326, 0.5967], ["Si", 0.5156, 0.0048, 0.6005], ["Si", 0.6629, 0.3288, 0.5954], ["Si", 0.8271, 0.6607, 0.598], ["Si", 0.8358, 0.1726, 0.5963], ["C", 0.1701, 0.6631, 0.5828], ["C", 0.3354, 0.9933, 0.5866], ["C", 0.1671, 0.1622, 0.5813], ["C", 0.3343, 0.4953, 0.5813], ["C", 0.4986, 0.8317, 0.5838], ["C", 0.498, 0.3295, 0.5822], ["C", 0.668, 0.6673, 0.5825], ["C", 0.834, 0.0019, 0.5834], ["C", 0.6688, 0.1675, 0.5817], ["C", 0.8335, 0.4981, 0.5825], ["C", 0.9986, 0.828, 0.585], ["C", 0.0051, 0.3323, 0.5817], ["Si", 0.1681, 0.6668, 0.541], ["Si", 0.334, 0.9985, 0.5433], ["Si", 0.1673, 0.1663, 0.5411], ["Si", 0.3342, 0.4991, 0.5412], ["Si", 0.4995, 0.8334, 0.5424], ["Si", 0.4989, 0.3321, 0.5417], ["Si", 0.667, 0.6672, 0.542], ["Si", 0.8329, 0.0003, 0.542], ["Si", 0.6659, 0.166, 0.5415], ["Si", 0.8328, 0.4998, 0.5409], ["Si", 0.9994, 0.8323, 0.5426], ["Si", 0.0009, 0.3328, 0.5405], ["C", 0.1667, 0.5, 0.5279], ["C", 0.3333, 0.8333, 0.5279], ["C", 0.1667, 1.0, 0.5279], ["C", 0.3333, 0.3333, 0.5279], ["C", 0.5, 0.6667, 0.5279], ["C", 0.5, 0.1667, 0.5279], ["C", 0.6667, 0.5, 0.5279], ["C", 0.8333, 0.8333, 0.5279], ["C", 0.6667, 1.0, 0.5279], ["C", 0.8333, 0.3333, 0.5279], ["C", 0.0, 0.6667, 0.5279], ["C", 0.0, 0.1667, 0.5279], ["Si", 0.1667, 0.5, 0.4867], ["Si", 0.3333, 0.8333, 0.4867], ["Si", 0.1667, 1.0, 0.4867], ["Si", 0.3333, 0.3333, 0.4867], ["Si", 0.5, 0.6667, 0.4867], ["Si", 0.5, 0.1667, 0.4867], ["Si", 0.6667, 0.5, 0.4867], ["Si", 0.8333, 0.8333, 0.4867], ["Si", 0.6667, 1.0, 0.4867], ["Si", 0.8333, 0.3333, 0.4867], ["Si", 0.0, 0.6667, 0.4867], ["Si", 0.0, 0.1667, 0.4867], ["C", 0.1667, 0.6667, 0.473], ["C", 0.3333, 0.0, 0.473], ["C", 0.1667, 0.1667, 0.473], ["C", 0.3333, 0.5, 0.473], ["C", 0.5, 0.8333, 0.473], ["C", 0.5, 0.3333, 0.473], ["C", 0.6667, 0.6667, 0.473], ["C", 0.8333, 0.0, 0.473], ["C", 0.6667, 0.1667, 0.473], ["C", 0.8333, 0.5, 0.473], ["C", 0.0, 0.8333, 0.473], ["C", 0.0, 0.3333, 0.473], ["Si", 0.1667, 0.6667, 0.4319], ["Si", 0.3333, 0.0, 0.4319], ["Si", 0.1667, 0.1667, 0.4319], ["Si", 0.3333, 0.5, 0.4319], ["Si", 0.5, 0.8333, 0.4319], ["Si", 0.5, 0.3333, 0.4319], ["Si", 0.6667, 0.6667, 0.4319], ["Si", 0.8333, 0.0, 0.4319], ["Si", 0.6667, 0.1667, 0.4319], ["Si", 0.8333, 0.5, 0.4319], ["Si", 0.0, 0.8333, 0.4319], ["Si", 0.0, 0.3333, 0.4319], ["C", 1.0, 0.5, 0.4184], ["C", 0.1667, 0.8333, 0.4184], ["C", 0.0, 0.0, 0.4184], ["C", 0.1667, 0.3333, 0.4184], ["C", 0.3333, 0.6667, 0.4184], ["C", 0.3333, 0.1667, 0.4184], ["C", 0.5, 0.5, 0.4184], ["C", 0.6667, 0.8333, 0.4184], ["C", 0.5, 1.0, 0.4184], ["C", 0.6667, 0.3333, 0.4184], ["C", 0.8333, 0.6667, 0.4184], ["C", 0.8333, 0.1667, 0.4184], ["Si", 1.0, 0.5, 0.3771], ["Si", 0.1667, 0.8333, 0.3771], ["Si", 0.0, 0.0, 0.3771], ["Si", 0.1667, 0.3333, 0.3771], ["Si", 0.3333, 0.6667, 0.3771], ["Si", 0.3333, 0.1667, 0.3771], ["Si", 0.5, 0.5, 0.3771], ["Si", 0.6667, 0.8333, 0.3771], ["Si", 0.5, 1.0, 0.3771], ["Si", 0.6667, 0.3333, 0.3771], ["Si", 0.8333, 0.6667, 0.3771], ["Si", 0.8333, 0.1667, 0.3771], ["C", 0.1667, 0.6667, 0.3634], ["C", 0.3333, 0.0, 0.3634], ["C", 0.1667, 0.1667, 0.3634], ["C", 0.3333, 0.5, 0.3634], ["C", 0.5, 0.8333, 0.3634], ["C", 0.5, 0.3333, 0.3634], ["C", 0.6667, 0.6667, 0.3634], ["C", 0.8333, 0.0, 0.3634], ["C", 0.6667, 0.1667, 0.3634], ["C", 0.8333, 0.5, 0.3634], ["C", 0.0, 0.8333, 0.3634], ["C", 0.0, 0.3333, 0.3634], ["H", 0.1667, 0.6667, 0.3401], ["H", 0.3333, 0.0, 0.3401], ["H", 0.1667, 0.1667, 0.3401], ["H", 0.3333, 0.5, 0.3401], ["H", 0.5, 0.8333, 0.3401], ["H", 0.5, 0.3333, 0.3401], ["H", 0.6667, 0.6667, 0.3401], ["H", 0.8333, 0.0, 0.3401], ["H", 0.6667, 0.1667, 0.3401], ["H", 0.8333, 0.5, 0.3401], ["H", 0.0, 0.8333, 0.3401], ["H", 0.0, 0.3333, 0.3401], ["Si", 0.9993, 0.4974, 0.0007], ["Si", 0.162, 0.8296, 0.003], ["Si", 0.0078, 0.0058, 0.0005], ["Si", 0.1648, 0.3341, 0.001], ["Si", 0.3267, 0.6682, 0.0002], ["Si", 0.3363, 0.1744, 0.9992], ["Si", 0.4985, 0.5019, 0.0013], ["Si", 0.6579, 0.8325, 0.9999], ["Si", 0.4984, 0.0005, 0.9991], ["Si", 0.6629, 0.3385, 0.9982], ["Si", 0.8347, 0.6802, 0.9975], ["Si", 0.8349, 0.1709, 0.9995], ["C", 0.1631, 0.6642, 0.0157], ["C", 0.3326, 0.0031, 0.0124], ["C", 0.1698, 0.1712, 0.0141], ["C", 0.3318, 0.5028, 0.0132], ["C", 0.4961, 0.8345, 0.0142], ["C", 0.5004, 0.3364, 0.0148], ["C", 0.6662, 0.6703, 0.013], ["C", 0.8326, 0.0004, 0.0115], ["C", 0.6659, 0.1704, 0.0117], ["C", 0.8327, 0.5065, 0.0106], ["C", 0.9981, 0.837, 0.015], ["C", 0.9979, 0.3326, 0.0153], ["Si", 0.1661, 0.6655, 0.0556], ["Si", 0.3337, 0.0012, 0.0543], ["Si", 0.1676, 0.1674, 0.0549], ["Si", 0.3327, 0.5005, 0.0547], ["Si", 0.4991, 0.8332, 0.0549], ["Si", 0.5, 0.3334, 0.0551], ["Si", 0.6673, 0.6674, 0.0545], ["Si", 0.8333, 0.9999, 0.0541], ["Si", 0.6664, 0.1676, 0.0539], ["Si", 0.833, 0.5017, 0.0537], ["Si", 0.9987, 0.8333, 0.0553], ["Si", 0.9996, 0.3332, 0.0554], ["C", 0.1667, 0.5, 0.0684], ["C", 0.3333, 0.8333, 0.0684], ["C", 0.1667, 1.0, 0.0684], ["C", 0.3333, 0.3333, 0.0684], ["C", 0.5, 0.6667, 0.0684], ["C", 0.5, 0.1667, 0.0684], ["C", 0.6667, 0.5, 0.0684], ["C", 0.8333, 0.8333, 0.0684], ["C", 0.6667, 1.0, 0.0684], ["C", 0.8333, 0.3333, 0.0684], ["C", 0.0, 0.6667, 0.0684], ["C", 0.0, 0.1667, 0.0684], ["Si", 0.1667, 0.5, 0.1096], ["Si", 0.3333, 0.8333, 0.1096], ["Si", 0.1667, 1.0, 0.1096], ["Si", 0.3333, 0.3333, 0.1096], ["Si", 0.5, 0.6667, 0.1096], ["Si", 0.5, 0.1667, 0.1096], ["Si", 0.6667, 0.5, 0.1096], ["Si", 0.8333, 0.8333, 0.1096], ["Si", 0.6667, 1.0, 0.1096], ["Si", 0.8333, 0.3333, 0.1096], ["Si", 0.0, 0.6667, 0.1096], ["Si", 0.0, 0.1667, 0.1096], ["C", 0.1667, 0.6667, 0.1233], ["C", 0.3333, 0.0, 0.1233], ["C", 0.1667, 0.1667, 0.1233], ["C", 0.3333, 0.5, 0.1233], ["C", 0.5, 0.8333, 0.1233], ["C", 0.5, 0.3333, 0.1233], ["C", 0.6667, 0.6667, 0.1233], ["C", 0.8333, 0.0, 0.1233], ["C", 0.6667, 0.1667, 0.1233], ["C", 0.8333, 0.5, 0.1233], ["C", 0.0, 0.8333, 0.1233], ["C", 0.0, 0.3333, 0.1233], ["Si", 0.1667, 0.6667, 0.1644], ["Si", 0.3333, 0.0, 0.1644], ["Si", 0.1667, 0.1667, 0.1644], ["Si", 0.3333, 0.5, 0.1644], ["Si", 0.5, 0.8333, 0.1644], ["Si", 0.5, 0.3333, 0.1644], ["Si", 0.6667, 0.6667, 0.1644], ["Si", 0.8333, 0.0, 0.1644], ["Si", 0.6667, 0.1667, 0.1644], ["Si", 0.8333, 0.5, 0.1644], ["Si", 0.0, 0.8333, 0.1644], ["Si", 0.0, 0.3333, 0.1644], ["C", 1.0, 0.5, 0.1779], ["C", 0.1667, 0.8333, 0.1779], ["C", 0.0, 0.0, 0.1779], ["C", 0.1667, 0.3333, 0.1779], ["C", 0.3333, 0.6667, 0.1779], ["C", 0.3333, 0.1667, 0.1779], ["C", 0.5, 0.5, 0.1779], ["C", 0.6667, 0.8333, 0.1779], ["C", 0.5, 1.0, 0.1779], ["C", 0.6667, 0.3333, 0.1779], ["C", 0.8333, 0.6667, 0.1779], ["C", 0.8333, 0.1667, 0.1779], ["Si", 1.0, 0.5, 0.2191], ["Si", 0.1667, 0.8333, 0.2191], ["Si", 0.0, 0.0, 0.2191], ["Si", 0.1667, 0.3333, 0.2191], ["Si", 0.3333, 0.6667, 0.2191], ["Si", 0.3333, 0.1667, 0.2191], ["Si", 0.5, 0.5, 0.2191], ["Si", 0.6667, 0.8333, 0.2191], ["Si", 0.5, 1.0, 0.2191], ["Si", 0.6667, 0.3333, 0.2191], ["Si", 0.8333, 0.6667, 0.2191], ["Si", 0.8333, 0.1667, 0.2191], ["C", 0.1667, 0.6667, 0.2329], ["C", 0.3333, 0.0, 0.2329], ["C", 0.1667, 0.1667, 0.2329], ["C", 0.3333, 0.5, 0.2329], ["C", 0.5, 0.8333, 0.2329], ["C", 0.5, 0.3333, 0.2329], ["C", 0.6667, 0.6667, 0.2329], ["C", 0.8333, 0.0, 0.2329], ["C", 0.6667, 0.1667, 0.2329], ["C", 0.8333, 0.5, 0.2329], ["C", 0.0, 0.8333, 0.2329], ["C", 0.0, 0.3333, 0.2329], ["H", 0.1667, 0.6667, 0.2562], ["H", 0.3333, 0.0, 0.2562], ["H", 0.1667, 0.1667, 0.2562], ["H", 0.3333, 0.5, 0.2562], ["H", 0.5, 0.8333, 0.2562], ["H", 0.5, 0.3333, 0.2562], ["H", 0.6667, 0.6667, 0.2562], ["H", 0.8333, 0.0, 0.2562], ["H", 0.6667, 0.1667, 0.2562], ["H", 0.8333, 0.5, 0.2562], ["H", 0.0, 0.8333, 0.2562], ["H", 0.0, 0.3333, 0.2562], ["N", 0.1481, 0.6039, 0.7682], ["O", 0.062, 0.6539, 0.8159], ["Si", 0.8543, 0.6481, 0.8614], ["Si", 0.592, 0.8897, 0.6592], ["O", 0.1472, 0.3238, 0.9656], ["O", 0.9174, 0.5658, 0.6853], ["O", 0.8766, 0.1353, 0.8124], ["O", 0.0526, 0.3759, 0.8625], ["Ta", 0.5099, 0.1559, 0.7882], ["Si", 0.8257, 0.9757, 0.8816], ["O", 0.7702, 0.2791, 0.6802], ["O", 0.9015, 0.8924, 0.6998], ["O", 0.0452, 0.0131, 0.8272], ["O", 0.333, 0.4674, 0.6812], ["O", 0.7776, 0.8683, 0.911], ["Si", 0.4366, 0.627, 0.8445], ["N", 0.0221, 0.4874, 0.9635], ["O", 0.6599, 0.8417, 0.6312], ["Si", 0.95, 0.0371, 0.8029], ["O", 0.8079, 0.6698, 0.8291], ["Si", 0.1435, 0.6566, 0.9508], ["N", 0.2246, 0.7454, 0.8729], ["Si", 0.3055, 0.6525, 0.7885], ["O", 0.1226, 0.9119, 0.9187], ["O", 0.4552, 0.8137, 0.9143], ["O", 0.8551, 0.2287, 0.6303], ["Ta", 0.1105, 0.6791, 0.673], ["O", 0.923, 0.5421, 0.8636], ["O", 0.2532, 0.0732, 0.8639], ["O", 0.1314, 0.7615, 0.6335], ["O", 0.5715, 0.3615, 0.7786], ["O", 0.8085, 0.8759, 0.7973], ["O", 0.9598, 0.4234, 0.7251], ["Si", 0.8092, 0.9768, 0.7079], ["O", 0.4491, 0.9381, 0.7346], ["Ta", 0.1074, 0.5726, 0.8487], ["N", 0.1776, 0.3176, 0.633], ["Si", 0.3367, 0.4233, 0.7199], ["Si", 0.5353, 0.4442, 0.882], ["O", 0.8027, 0.1166, 0.8843], ["Si", 0.4977, 0.3533, 0.9497], ["N", 0.5847, 0.0364, 0.636], ["Si", 0.5411, 0.3267, 0.707], ["N", 0.3151, 0.6895, 0.9626], ["O", 0.3043, 0.1521, 0.632], ["O", 0.3193, 0.0784, 0.7732], ["Si", 0.1522, 0.0057, 0.7639], ["N", 0.506, 0.4939, 0.633], ["Si", 0.0376, 0.2113, 0.7474], ["N", 0.4611, 0.0246, 0.883], ["N", 0.4731, 0.1204, 0.8255], ["O", 0.6918, 0.9107, 0.7345], ["Si", 0.1158, 0.7896, 0.8946], ["O", 0.336, 0.6255, 0.6311], ["O", 0.1484, 0.1228, 0.6792], ["Si", 0.4731, 0.8298, 0.9484], ["Si", 0.4142, 0.8554, 0.8817], ["Si", 0.7975, 0.1796, 0.7865], ["N", 0.6041, 0.4713, 0.6825], ["Si", 0.734, 0.7695, 0.8246], ["O", 0.1965, 0.6457, 0.7094], ["Si", 0.5263, 0.5809, 0.6856], ["O", 0.4341, 0.5076, 0.8682], ["O", 0.3592, 0.206, 0.9637], ["N", 0.6626, 0.3322, 0.633], ["O", 0.7057, 0.5759, 0.8815], ["N", 0.6236, 0.8158, 0.9617], ["Si", 0.4281, 0.1251, 0.8607], ["Si", 0.0101, 0.3287, 0.9506], ["Si", 0.5581, 0.9028, 0.7547], ["N", 0.6965, 0.3757, 0.7282], ["O", 0.7989, 0.6226, 0.6329], ["Si", 0.7104, 0.2117, 0.6475], ["O", 0.5115, 0.3023, 0.8661], ["Ta", 0.3736, 0.9589, 0.699], ["O", 0.5001, 0.9812, 0.9637], ["O", 0.7645, 0.3152, 0.7898], ["N", 0.6291, 0.0544, 0.7767], ["Si", 0.1635, 0.1567, 0.645], ["O", 0.6396, 0.3466, 0.9626], ["N", 0.1588, 0.8707, 0.6888], ["O", 0.0173, 0.0212, 0.631], ["O", 0.1152, 0.5047, 0.6606], ["O", 0.4869, 0.5748, 0.7213], ["N", 0.4578, 0.7503, 0.7733], ["O", 0.7335, 0.005, 0.6799], ["O", 0.5028, 0.4935, 0.9658], ["Si", 0.0377, 0.67, 0.7814], ["N", 0.8492, 0.7408, 0.958], ["Si", 0.0407, 0.8672, 0.9496], ["O", 0.045, 0.007, 0.9653], ["Si", 0.1278, 0.5221, 0.7344], ["O", 0.4962, 0.3925, 0.9163], ["N", 0.9986, 0.8134, 0.8719], ["Si", 0.835, 0.4096, 0.7037], ["O", 0.5812, 0.741, 0.6773], ["O", 0.8606, 0.1933, 0.9641], ["N", 0.4226, 0.8611, 0.674], ["O", 0.8725, 0.5749, 0.7694], ["O", 0.3903, 0.3061, 0.722], ["Si", 0.079, 0.9703, 0.698], ["Si", 0.2456, 0.4781, 0.6509], ["O", 0.9489, 0.1315, 0.7183], ["Si", 0.7313, 0.4167, 0.7653], ["N", 0.1833, 0.3875, 0.737], ["Si", 0.9819, 0.2366, 0.8844], ["N", 0.0605, 0.0989, 0.7726], ["O", 0.1553, 0.0264, 0.7293], ["O", 0.932, 0.252, 0.7644], ["O", 0.0208, 0.3142, 0.9164], ["N", 0.1263, 0.7923, 0.9672], ["O", 0.5642, 0.6598, 0.8217], ["N", 0.2806, 0.5869, 0.8239], ["N", 0.0114, 0.0888, 0.8805], ["O", 0.4829, 0.1662, 0.6927], ["Si", 0.7434, 0.7966, 0.9421], ["O", 0.0793, 0.8357, 0.7737], ["Si", 0.0828, 0.0008, 0.8611], ["Si", 0.6435, 0.4773, 0.6455], ["O", 0.0857, 0.6593, 0.9184], ["O", 0.764, 0.8684, 0.8543], ["O", 0.4806, 0.7763, 0.8615]]}, "definitions": "The barrier for holes is the channel's valence edge less the insulator's, and that for electrons is the insulator's conduction edge less the channel's. By our own rule, the glass's valence edge passes over one filled level for every 20 anions, which in oxides usually puts it 0.2 to 0.7 eV under the highest, and with nitrogen can put it further. Its conduction edge passes over up to as many empty levels that are spread over fewer than ten atoms.", "run_times": ["r²SCAN and HSE06 on the channel's crystal (8 atoms): 8 s on 16 vCPUs (Intel Xeon).", "melt, quench and vibrations of the glass with PET-MAD, 6 runs (114 atoms): 1,003 to 2,229 s each on 4 vCPUs (AMD EPYC, Intel Xeon).", "r²SCAN relaxation of the glass in the DFT code, 6 runs (114 atoms): 125 to 352 s each on 16 vCPUs (AMD EPYC).", "levels of the glass in the DFT code, once with HSE06 and twice with dielectric-dependent PBE0, 6 runs (114 atoms): 180 to 346 s each on 16 vCPUs (AMD EPYC, Intel Xeon).", "melt and quench of the insulator on the channel with PET-MAD, 10 runs (290 atoms): 556 to 3,292 s each on 16 vCPUs (AMD EPYC, Intel Xeon).", "r²SCAN relaxation of the stack in the DFT code, 10 runs (386 atoms): 149 to 502 s each on 16 vCPUs (AMD EPYC, Intel Xeon)."]}